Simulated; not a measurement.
{"molecule": "La(OMe)3", "what": "How trimethoxolanthanum ionises, takes up an electron and breaks into ions, in the gas", "formula": "C3H9LaO3", "ligands": {"OMe": "methoxo"}, "about": "Each species is calculated as one molecule in vacuum, in its lowest form found. Molecules are chosen to fill series, and some have never been made.", "series": ["The ions of M(OMe)3, in the gas", "The ions of LaX3, in the gas", "The ions of LaH₃₋ₙ(OMe)ₙ, in the gas", "The ions of LaCl₃₋ₙ(OMe)ₙ, in the gas", "The ions of La(OMe)ₙ, in the gas", "Ions by the loss of OMe from M(OMe)3, in the gas", "Ions by the loss of X from LaX3, in the gas", "Ions by the loss of OMe from La(OMe)ₙ, in the gas"], "method": {"program": "PySCF 2.15.1, with density fitting. Our own code converges most of its orbitals, by direct minimisation, moves the atoms, and does some of its sums in a faster order.", "structures": "Relaxed in ωB97X-D3(BJ) and def2-TZVP (def2-SVP on C and H past 12 atoms), with core potentials beyond Kr, and with diffuse s and p functions for an anion. Differences of its forces gave the harmonic vibrations. Hirshfeld's charges and spins rest on spherical, spin-restricted Hartree–Fock atoms in their ground configurations, with fractional fillings.", "search": "A neutral's shapes, conformers and spins were searched with the learned potential OrbMol-v2, and then with DFT. Each ion was relaxed in its likely spins, first in def2-SVP, from the neutral's structure, from forms that the potential proposed and, with up to 8 atoms, from stretched and bent ones. It's the lowest form that any start reached, even if its bonds changed. Other isomers weren't searched for, and may lie lower.", "energies": "Differences of single points on those structures, with all electrons and scalar relativity (X2C), in x2c-TZVPPall with diffuse s, p and d functions (on H, x2c-TZVPall with a diffuse s). Each electronic state is the lowest found in ωB97X-D3(BJ), and the other methods start from it. Open shells are unrestricted, and so is a singlet where that was found to lower it. The main method is ωB97M-V, whose VV10 term is added after convergence, and B2GP-PLYP is a double hybrid. Each species has the spin that is lowest in ωB97M-V, unless all three other functionals put another lower. PBE0, and r²SCAN more so, tend to spread a hole or an extra electron too widely, which makes such ions too stable. An anion counts only if it holds its electron, in ωB97M-V and at its own structure, since the energy of one that doesn't depends on the basis.", "CCSD(T)": "On BHandHLYP's determinant of the same state, in x2c-QZVPPall with diffuse s to f functions (on H, x2c-TZVPPall with diffuse s and p). The empty orbitals are cut to the natural ones with fillings over about 10⁻⁴, and MP2 adds the rest. The valence is correlated, with the outer core of groups 1 to 12 and the filled d shell of groups 13 and 14. It isn't extrapolated to a complete basis.", "shared_terms": "Every method's value includes the same spin–orbit shift, from two-component X2C with Boettger's screening, in a split-valence basis, with 30% exact and 70% non-collinear Slater exchange, whose spin part is scaled where a transition metal's spin would otherwise change. In tests that scaling itself lowered a state by up to 0.14 eV (2% of an ionisation energy), and which states had it isn't recorded. The shift can also miss much of a degenerate level's lowering, which matters most in small radicals of heavy metals. Adiabatic values and thresholds are for 0 K, with the same unscaled zero-point energies. Vertical ones have none. An affinity is positive where the anion lies below the neutral.", "neutrals_whose_search_was_refined_in_PBE0-D3(BJ)_in_dft": ["La(OMe)3", "La(OMe)2", "OCH3"]}, "checks_against_measurements": ["On 24 measured vertical ionisation energies of transition metals' compounds (d⁰ and d¹⁰ halides and oxides, metallocenes and two carbonyls), ωB97M-V is off by a mean of 0.22 eV (2.3%), which passes the limit of 5% that was set beforehand, as do its trends. It had no case like this one, so this counts as unchecked.", "On 23 measured adiabatic ionisation energies of transition metals' compounds (small oxides, carbonyls, Cp compounds and three monofluorides), ωB97M-V is off by a mean of 0.22 eV (2.9%), which passes the limit of 5% that was set beforehand, as do its trends. It had no case like this one, so this counts as unchecked.", "On 36 measured adiabatic electron affinities of transition metals' compounds (mostly oxides and carbonyls, with only two halides), ωB97M-V is off by a mean of 0.20 eV (9.8%), which passes the limit of 12% that was set beforehand, as do its trends. It had no case like this one, so this counts as unchecked.", "On 14 measured vertical detachment energies (two thirds of them of metal halides' closed-shell anions), ωB97M-V is off by a mean of 0.13 eV (2.7%), but that is too few to judge. It gave no value for 1 more. Its mean signed error is -2.0%, and its largest is 0.22 eV. Its differences between related molecules are 17% off, and 5 of the 5 that are clearly not zero have the right sign. The other methods' mean errors are PBE0-D3(BJ) 11.1% on 14, r²SCAN-D4 15.0% on 14, B2GP-PLYP-D3(BJ) 5.4% on 14, CCSD(T) 1.2% on 14.", "On 16 measured thresholds of dissociative ionisation (of halomethanes, three hydrides and three carbonyls), ωB97M-V is off by a mean of 0.25 eV (2.1%), which passes the limit of 3% that was set beforehand, as do its trends. It had no case like this one, so this counts as unchecked.", "Vertical affinities and the other thresholds have no check of their own."], "check_of_the_search": "120 of these molecules, of up to 25 atoms, were drawn at random and calculated again from other starts, with twice the search. Of 63 main-group ones, 59 kept their ionisation energies and adiabatic affinity within 0.05 eV (about 0.5% of an ionisation energy), and in 1 a value changed by over 0.2 eV or only one search found the ion. Of 57 with a transition metal, 54 kept their ionisation energies and adiabatic affinity within 0.05 eV (about 0.5% of an ionisation energy), and in none a value changed by over 0.2 eV or only one search found the ion.", "check_in_a_second_code": "Psi4 1.11 repeated ωB97M-V's single points for 56 small molecules drawn at random, from its own first guess and with no search for the electronic state. Of 99 adiabatic ionisation energies and affinities, 88 agree within 0.02 eV (about 0.2% of an ionisation energy, or 1% of an affinity), and 9 differ by over 0.1 eV. In 8 of those Psi4's total energies are the higher, as they would be if it stopped in a higher state. The median difference is 0.3 meV. ", "ionisation": {"vertical_ionisation_energy": {"eV": {"ωB97M-V": 9.25, "PBE0-D3(BJ)": 8.6, "r²SCAN-D4": 8.13, "B2GP-PLYP-D3(BJ)": 9.31, "CCSD(T)": 9.37}, "agreement": "They agree on its sign, and span 1.24 eV (13% of ωB97M-V's).", "of_which_eV": {"spin–orbit": 0.0}}, "adiabatic_ionisation_energy": {"eV": {"ωB97M-V": 8.27, "PBE0-D3(BJ)": 8.12, "r²SCAN-D4": 7.98, "B2GP-PLYP-D3(BJ)": 8.32, "CCSD(T)": 8.37}, "agreement": "They agree on its sign, and span 0.39 eV (5% of ωB97M-V's).", "of_which_eV": {"zero-point": -0.04, "spin–orbit": 0.0}}, "the_ion's_relaxation_from_the_neutral's_structure_in_ωB97M-V_eV": -0.94, "the_orbital_that_is_emptied_in_ωB97M-V": {"percent_on": {"O 2p": 76, "H 1s": 14, "C 2p": 5}, "rms_radius_Å": 1.5, "without_that_electron_it_is_a": "doublet"}}, "attachment": {"vertical_electron_affinity": {"eV": {"ωB97M-V": 0.22, "PBE0-D3(BJ)": 0.4, "r²SCAN-D4": 0.4, "B2GP-PLYP-D3(BJ)": 0.32, "CCSD(T)": 0.36}, "agreement": "They agree on its sign, and span 0.18 eV (82% of ωB97M-V's).", "of_which_eV": {"spin–orbit": 0.0}}, "adiabatic_electron_affinity": {"eV": {"ωB97M-V": 0.3, "PBE0-D3(BJ)": 0.47, "r²SCAN-D4": 0.47, "B2GP-PLYP-D3(BJ)": 0.41, "CCSD(T)": 0.45}, "agreement": "They agree on its sign, and span 0.17 eV (57% of ωB97M-V's).", "of_which_eV": {"zero-point": 0.04, "spin–orbit": 0.0}}, "anion's_vertical_detachment_energy": {"eV": {"ωB97M-V": 0.45, "PBE0-D3(BJ)": 0.61, "r²SCAN-D4": 0.58, "B2GP-PLYP-D3(BJ)": 0.55, "CCSD(T)": 0.6}, "agreement": "They agree on its sign, and span 0.16 eV (36% of ωB97M-V's).", "of_which_eV": {"spin–orbit": 0.0}}, "the_ion's_relaxation_from_the_neutral's_structure_in_ωB97M-V_eV": -0.04, "the_extra_electron's_orbital_in_the_relaxed_anion_in_ωB97M-V": {"percent_on": {"La 6s": 46, "La 5d": 17, "beyond the free atoms' filled and partly filled shells": 35}, "rms_radius_Å": 3.3, "without_that_electron_it_is_a": "singlet"}}, "breaking": {"a_threshold_is": "The least energy that an electron has to bring, for two parts at rest in their lowest forms. An ion can appear later than that, since no barrier or rate of breaking is calculated, and attachment happens only at the molecule's resonances, which aren't calculated either. A negative threshold means that the step gives out energy. To break a bond into neutrals or an ion pair, an electron usually has to excite the molecule first, which can take several eV more than the energy given. Only the breaks that are listed were calculated, and another, such as one within a ligand or the loss of H2 or HX, may need less.", "breaks": [{"parts": [{"species": "La(OMe)2", "name": "dimethoxolanthanum", "spins": {"La(OMe)2": "doublet", "La(OMe)2⁺": "singlet", "La(OMe)2⁻": "singlet"}, "in_ωB97M-V_eV": {"adiabatic ionisation energy": 4.71, "adiabatic electron affinity": 0.63}}, {"species": "OCH3", "name": "methoxy radical", "spins": {"OCH3": "doublet", "OCH3⁺": "singlet", "OCH3⁻": "singlet"}, "in_ωB97M-V_eV": {"adiabatic ionisation energy, to OCH3⁺ (rearranged)": 7.17, "adiabatic electron affinity": 1.46}, "notes": ["OCH3⁺ has 1 stretched or broken C–H bond (1.89 Å) and 1 new O–H contact at a bonding distance (0.98 Å).", "In the search's def2-SVP, the lowest form with the neutral's bonds is a triplet 3.5 eV higher, which may not be a minimum."]}], "thresholds": [{"bond dissociation energy at 0 K": "La(OMe)3 → La(OMe)2 + OCH3", "eV": {"ωB97M-V": 4.66, "PBE0-D3(BJ)": 4.39, "r²SCAN-D4": 4.37, "B2GP-PLYP-D3(BJ)": 4.6, "CCSD(T)": 4.65}, "agreement": "They agree on its sign, and span 0.29 eV (6% of ωB97M-V's).", "of_which_eV": {"zero-point": -0.1, "spin–orbit": 0.01}}, {"dissociative ionisation": "e⁻ + La(OMe)3 → La(OMe)2⁺ + OCH3 + 2 e⁻", "eV": {"ωB97M-V": 9.37, "PBE0-D3(BJ)": 9.21, "r²SCAN-D4": 9.15, "B2GP-PLYP-D3(BJ)": 9.41, "CCSD(T)": 9.44}, "agreement": "They agree on its sign, and span 0.29 eV (3% of ωB97M-V's).", "of_which_eV": {"zero-point": -0.06, "spin–orbit": 0.0}, "dissociation_energy_of_La(OMe)3⁺_into_these_in_ωB97M-V_eV": 1.1}, {"dissociative ionisation": "e⁻ + La(OMe)3 → La(OMe)2 + OCH3⁺ (rearranged) + 2 e⁻", "eV": {"ωB97M-V": 11.84, "PBE0-D3(BJ)": 11.75, "r²SCAN-D4": 11.81, "B2GP-PLYP-D3(BJ)": 11.77, "CCSD(T)": 11.8}, "agreement": "They agree on its sign, and span 0.09 eV (1% of ωB97M-V's).", "of_which_eV": {"zero-point": 0.02, "spin–orbit": 0.01}, "dissociation_energy_of_La(OMe)3⁺_into_these_in_ωB97M-V_eV": 3.56}, {"dissociative attachment": "e⁻ + La(OMe)3 → La(OMe)2⁻ + OCH3", "eV": {"ωB97M-V": 4.03, "PBE0-D3(BJ)": 3.83, "r²SCAN-D4": 3.92, "B2GP-PLYP-D3(BJ)": 3.98, "CCSD(T)": 3.86}, "agreement": "They agree on its sign, and span 0.20 eV (5% of ωB97M-V's).", "of_which_eV": {"zero-point": -0.13, "spin–orbit": 0.02}, "dissociation_energy_of_La(OMe)3⁻_into_these_in_ωB97M-V_eV": 4.33}, {"dissociative attachment": "e⁻ + La(OMe)3 → La(OMe)2 + OCH3⁻", "eV": {"ωB97M-V": 3.2, "PBE0-D3(BJ)": 3.01, "r²SCAN-D4": 2.98, "B2GP-PLYP-D3(BJ)": 3.1, "CCSD(T)": 3.11}, "agreement": "They agree on its sign, and span 0.22 eV (7% of ωB97M-V's).", "of_which_eV": {"zero-point": -0.12, "spin–orbit": 0.01}, "dissociation_energy_of_La(OMe)3⁻_into_these_in_ωB97M-V_eV": 3.5}, {"ion pair": "e⁻ + La(OMe)3 → La(OMe)2⁺ + OCH3⁻ + e⁻", "eV": {"ωB97M-V": 7.91, "PBE0-D3(BJ)": 7.83, "r²SCAN-D4": 7.76, "B2GP-PLYP-D3(BJ)": 7.91, "CCSD(T)": 7.9}, "agreement": "They agree on its sign, and span 0.15 eV (2% of ωB97M-V's).", "of_which_eV": {"zero-point": -0.09, "spin–orbit": 0.0}}]}], "notes": ["In ωB97M-V the lowest dissociative ionisation here is e⁻ + La(OMe)3 → La(OMe)2⁺ + OCH3 + 2 e⁻, at 9.37 eV. It's the lowest in the other methods too.", "In ωB97M-V the lowest dissociative attachment here is e⁻ + La(OMe)3 → La(OMe)2 + OCH3⁻, at 3.20 eV. It's the lowest in the other methods too."]}, "structures": [{"species": "La(OMe)3", "spin": "singlet", "in_ωB97X-D3(BJ)": {"parts": [{"part": "La", "count": 1, "Hirshfeld_charge_e": 1.08}, {"part": "OMe", "count": 3, "distances_Å": {"La–O": 2.192}, "Hirshfeld_charge_e": -0.36}], "angles_degrees": {"O–La–O": [117]}, "zero_point_energy_eV": 3.322, "atoms_Å": "La 0.000 0.000 0.000; C 2.400 1.120 -2.409; O 1.444 0.615 -1.530; H 2.088 2.093 -2.837; H 2.574 0.429 -3.257; H 3.375 1.276 -1.908; C 1.360 -1.534 2.935; O 0.800 -1.018 1.769; H 1.076 -2.594 3.086; H 1.025 -0.975 3.832; H 2.466 -1.491 2.912; C -2.728 2.245 0.575; O -1.730 1.310 0.312; H -2.678 3.106 -0.120; H -3.737 1.799 0.474; H -2.651 2.646 1.605"}}, {"species": "La(OMe)3⁺", "spin": "doublet", "⟨S²⟩_in_ωB97M-V": 0.75, "starts_relaxed": {"by the learned potential": 28, "by DFT": 3}, "in_ωB97X-D3(BJ)": {"parts": [{"part": "La", "count": 1, "Hirshfeld_charge_e": 1.2, "Hirshfeld_spin": 0.01}, {"part": "OMe", "count": 2, "distances_Å": {"La–O": 2.105}, "Hirshfeld_charge_e": -0.24, "Hirshfeld_spin": 0.01}, {"part": "OMe", "count": 1, "distances_Å": {"La–O": 2.549}, "Hirshfeld_charge_e": 0.28, "Hirshfeld_spin": 0.97}], "angles_degrees": {"O–La–O": [97, 100, 111]}, "zero_point_energy_eV": 3.283, "atoms_Å": "La 0.000 0.000 0.000; C 2.322 1.983 -1.714; O 1.288 1.197 -1.158; H 1.900 2.865 -2.224; H 2.893 1.397 -2.453; H 3.016 2.328 -0.929; C 1.506 -0.322 3.146; O 0.775 -0.270 1.938; H 1.961 -1.317 3.276; H 0.841 -0.129 4.004; H 2.310 0.433 3.147; C -1.965 3.016 1.042; O -1.748 1.794 0.472; H -1.848 3.741 0.193; H -3.016 3.129 1.366; H -1.223 3.280 1.814"}}, {"species": "La(OMe)3⁻", "spin": "doublet", "⟨S²⟩_in_ωB97M-V": 0.75, "starts_relaxed": {"by the learned potential": 28, "by DFT": 2}, "in_ωB97X-D3(BJ)": {"parts": [{"part": "La", "count": 1, "Hirshfeld_charge_e": 0.31, "Hirshfeld_spin": 0.95}, {"part": "OMe", "count": 3, "distances_Å": {"La–O": 2.226}, "Hirshfeld_charge_e": -0.44, "Hirshfeld_spin": 0.02}], "angles_degrees": {"O–La–O": [109]}, "zero_point_energy_eV": 3.28, "atoms_Å": "La 0.000 0.000 0.000; C 2.561 1.512 -2.030; O 1.567 0.874 -1.317; H 2.268 2.541 -2.334; H 2.821 0.967 -2.963; H 3.503 1.609 -1.446; C 1.573 -0.985 3.085; O 0.942 -0.695 1.893; H 1.439 -2.048 3.381; H 1.187 -0.369 3.928; H 2.670 -0.804 3.036; C -2.328 2.616 0.836; O -1.503 1.570 0.479; H -2.113 3.540 0.255; H -3.401 2.377 0.668; H -2.227 2.885 1.911"}}], "run_times": ["ωB97X-D3(BJ) relaxations of a neutral species, with its vibrations, and its single points in four functionals and with spin–orbit coupling, and its ions at that structure, its Hartree–Fock orbitals and its dipole in small fields, in PySCF, 2 runs (11 to 16 atoms): 858 to 1,133 s each on 8 vCPUs (AMD EPYC).", "CCSD(T) in a quadruple-zeta basis, in PySCF, 6 runs (16 atoms): 1,372 to 12,660 s each on 32 vCPUs (AMD EPYC, Intel Xeon).", "search over the ions' shapes, conformers and spins, with the learned potential OrbMol-v2, 3 runs (5 to 16 atoms): 34 to 82 s each on 4 vCPUs (AMD EPYC).", "ωB97X-D3(BJ) relaxations of a cation, with its vibrations, and its single points in four functionals and with spin–orbit coupling, in PySCF, 2 runs (11 to 16 atoms): 597 to 1,599 s each on 8 vCPUs (AMD EPYC).", "ωB97X-D3(BJ) relaxations of an anion, with its vibrations, and its single points in four functionals and with spin–orbit coupling, in PySCF, 2 runs (11 to 16 atoms): 775 to 993 s each on 8 vCPUs (AMD EPYC).", "CCSD(T) in a quadruple-zeta basis, in PySCF, 6 runs (11 atoms): 224 to 1,533 s each on 16 vCPUs (AMD EPYC).", "ωB97X-D3(BJ) relaxations of a neutral species, with its vibrations, and its single points in four functionals and with spin–orbit coupling, and its ions at that structure, its Hartree–Fock orbitals and its dipole in small fields, in PySCF (5 atoms): 64 s on 4 vCPUs (AMD EPYC).", "CCSD(T) in a quadruple-zeta basis, in PySCF, 3 runs (5 atoms): 11 to 30 s each on 4 vCPUs (AMD EPYC).", "ωB97X-D3(BJ) relaxations of a cation, with its vibrations, and its single points in four functionals and with spin–orbit coupling, in PySCF (5 atoms): 71 s on 4 vCPUs (AMD EPYC).", "ωB97X-D3(BJ) relaxations of an anion, with its vibrations, and its single points in four functionals and with spin–orbit coupling, in PySCF (5 atoms): 70 s on 4 vCPUs (AMD EPYC)."]}